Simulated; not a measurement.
{"formula": "Ba3MnHf2O9", "space_group": "P-3m1", "property": "lattice thermal conductivity", "of": {"temperature_K": 600}, "method": {"name": "the phonons' Boltzmann equation with three-phonon, four-phonon and isotope scattering but none by spins, and wave-like tunnelling between branches, on forces from r²SCAN+U", "program": "The DFT code, phono3py 4.13 and FourPhonon 1.3, with our own scripts for the force constants", "known_error": "In our test of r²SCAN near 300 K on 44 crystals that are bonded in three dimensions, it lay typically 13% above single crystals' measured values and 50% above polycrystals', and one in ten was off by a factor of 2. None of those was a metal or a magnet, or held hydrogen."}, "notes": ["The crystal is taken as perfectly ordered, and any mixing of its elements on one kind of site, as in a solid solution, would usually lower the conductivity, and greatly if their masses differ widely.", "The conductivity is a mean over directions, for the perfect lattice as it is at 0 K, whether or not that survives to this temperature.", "The force constants were fitted to the forces in 44 randomly displaced supercells, with Born charges found by perturbation theory with PBEsol+U, on the crystal as relaxed in that, with a U of 3.9 eV on Mn.", "The strongest bonds set the cubic forces' share, which says little of a loosely held atom.", "The carriers' medians are weighted by the heat that each mode carries, and that of the free path needn't be the product of the other two. These medians follow whichever modes still carry the heat, so more scattering can raise them.", "Branches are counted from the lowest at each wavevector.", "The phonons' mesh has 567 wavevectors, and a listed mode's share of the heat is that of all its equivalent wavevectors together. The modes nearest Γ also stand for the longer waves that the mesh misses, so their shares, and those of the lowest frequencies, depend on the mesh.", "Tunnelling between branches is in the conductivity, and is left out of the shares of the heat and of the medians.", "An element's sites are numbered in the order in which the structure lists them.", "The heat capacity and the diffusivity too are the vibrations' alone.", "Wavevectors q are in the reciprocal axes of the conventional cell.", "The values leave out spin–orbit coupling.", "The remaining notes are on the crystal's structure and ground state.", "In our tests on oxides, the gap in r²SCAN with a U missed measured ones by 0.5 eV on average, and was about as often too wide as too narrow.", "r²SCAN+U can choose the wrong magnetic order, or give one to a crystal that really has none."], "values": {"conductivity_W_per_m_K": 4.0, "conductivity_by_axis_W_per_m_K": {"a": 4.0, "b": 4.0, "c": 4.0}, "isotopically_pure_conductivity_W_per_m_K": 4.0, "conductivity_in_100_nm_grains_W_per_m_K": 3.0, "conductivity_by_axis_within_one_100_nm_grain_W_per_m_K": {"a": 3.1, "b": 3.1, "c": 3.0}, "frequency_below_which_heat_is_carried_in_100_nm_grains_cm-1": {"50%": 82, "90%": 318}, "percent_of_heat_by_the_lowest_three_branches_in_100_nm_grains": 58, "lattice_thermal_diffusivity_mm2_per_s": 1.4, "isochoric_heat_capacity_MJ_per_m3_K": 2.89, "heat_carriers": {"median_free_path_nm": 26, "median_speed_km_per_s": 2.9, "median_lifetime_ps": 7.5, "percent_of_heat_capacity_that_carries_half_the_heat": 0.6}, "frequency_below_which_heat_is_carried_cm-1": {"50%": 61, "90%": 273}, "percent_of_heat_by_frequency_cm-1": {"0 to 50": 35, "50 to 100": 35, "100 to 150": 9, "150 to 200": 6, "200 to 250": 4, "250 to 300": 3, "300 to 350": 3, "350 to 400": 2, "over 400": 3}, "percent_of_heat_by_branch": {"1": 19, "2": 23, "3": 26, "4": 1, "5": 1, "6": 1, "7 to 45": 28}, "modes_that_carry_the_most_heat": [{"branch": 3, "at": "q = (1/9, 0, 0)", "equivalent_wavevectors": 6, "frequency_cm-1": 46, "speed_km_per_s": 6.0, "lifetime_ps": 20, "percent_of_heat": 8.1}, {"branch": 1, "at": "q = (1/9, 0, 0)", "equivalent_wavevectors": 6, "frequency_cm-1": 27, "speed_km_per_s": 3.5, "lifetime_ps": 33, "percent_of_heat": 4.7}, {"branch": 3, "at": "q = (1/9, 0, 1/7)", "equivalent_wavevectors": 6, "frequency_cm-1": 61, "speed_km_per_s": 5.7, "lifetime_ps": 13, "percent_of_heat": 4.0}, {"branch": 3, "at": "q = (0, 0, 1/7)", "equivalent_wavevectors": 2, "frequency_cm-1": 42, "speed_km_per_s": 6.1, "lifetime_ps": 29, "percent_of_heat": 4.0}, {"branch": 2, "at": "q = (1/9, 0, 0)", "equivalent_wavevectors": 6, "frequency_cm-1": 27, "speed_km_per_s": 3.5, "lifetime_ps": 24, "percent_of_heat": 3.3}, {"branch": 3, "at": "q = (0, 1/9, 1/7)", "equivalent_wavevectors": 6, "frequency_cm-1": 61, "speed_km_per_s": 5.6, "lifetime_ps": 10, "percent_of_heat": 3.1}, {"branch": 2, "at": "q = (0, 1/9, 1/7)", "equivalent_wavevectors": 6, "frequency_cm-1": 36, "speed_km_per_s": 3.4, "lifetime_ps": 24, "percent_of_heat": 2.6}, {"branch": 2, "at": "q = (1/9, 0, 1/7)", "equivalent_wavevectors": 6, "frequency_cm-1": 36, "speed_km_per_s": 3.4, "lifetime_ps": 21, "percent_of_heat": 2.4}], "heat_capacity_weighted_anharmonic_linewidth_percent_of_frequency": 3.3, "cubic_forces_at_classical_thermal_displacements_percent_of_harmonic": 19, "four_phonon_percent_of_heat_carrying_phonons_scattering": 9, "tunnelling_percent_of_conductivity": 14}, "structure": {"cell": {"a": 5.765, "c": 7.068}, "sites": [["Ba", "1a", 0, 0, 0], ["Ba", "2d", "1/3", "2/3", 0.3369], ["Mn", "1b", 0, 0, 0.5], ["Hf", "2d", "1/3", "2/3", 0.8252], ["O", "3e", 0.5, 0, 0], ["O", "6i", 0.1597, 0.8403, 0.6581]], "relaxed_in": "r²SCAN+U (U = 1.7 eV on Mn)", "starting_structure": "a calculated one from the Alexandria database"}, "ground_state": {"method": "r²SCAN+U", "program": "dft", "energy_above_hull_meV_per_atom": 33, "magnetic_order": "antiferromagnetic"}, "notes_on_the_results": {"notes": ["The forces are those of the antiferromagnetic state that was calculated, at 0 K. Its spins then have less symmetry than the crystal, so the fit averages the force constants over their domains, and misses the harmonic forces by 1.5%. Heat that the spins carry is left out, and so is their scattering of phonons. That scattering would lower the lattice's part, above all where the spins are disordered. In our test at 300 K, MnF₂, MnO and MnTe, and NiO and Fe₂O₃ with a U, came out at 0.7 to 1.4 times their measured conductivities, but Cr₂O₃ at 3.4 times.", "The conductivity would be 9% higher without four-phonon scattering, and unchanged in the relaxation-time approximation.", "Our own correction for the longest sound waves, which phono3py's mesh samples poorly, gives 14% of the conductivity.", "The grains' walls are taken to scatter every phonon. The conductivity in grains includes 0.55 W/(m K) of tunnelling, which was calculated again with the walls' scattering added to the modes' widths. The values by axis within one grain include tunnelling.", "Tunnelling isn't calculated again for the mean values without four-phonon scattering and with one isotope of each element, but is held at 0.55 W/(m K).", "By the fitted force constants, the lowest optical mode at Γ is 102 cm⁻¹, moving the atoms mostly along c, with 90% of its kinetic energy on Ba (80% on Ba1); and the lowest mode of the waves that double the cell, at A, is 67 cm⁻¹, moving the atoms mostly perpendicular to c, with 52% of its kinetic energy on Ba (30% on Ba1 and 23% on Ba2) and 42% on Hf. A mode can be low because its atoms are heavy, so these shares needn't show which atom is held most loosely.", "A separate calculation of its harmonic spectrum, by frozen waves, found no imaginary mode at its own wavevectors."]}, "run_times": {"this_property": ["Drawing of randomly displaced supercells: 2 s on 4 vCPUs (Intel Xeon).", "r²SCAN+U single point, 48 runs (spin-polarised): from 24 s (90 atoms, 3 k-points) to 2.8 min (150 atoms, 6 k-points) on 16 vCPUs (AMD EPYC), summing to 46 min.", "PBEsol+U single point (30 atoms, 24 k-points, spin-polarised): 41 s on 4 vCPUs (AMD EPYC).", "PBEsol+U single point (30 atoms, 96 k-points, spin-polarised): 29 s on 16 vCPUs (AMD EPYC).", "PBEsol+U relaxation (30 atoms, 24 k-points, spin-polarised, 6 steps): 25 s on 16 vCPUs (AMD EPYC).", "PBEsol+U single point with band energies, 3 runs (30 atoms, 96 k-points, spin-polarised): from 30 s (bands at 27 k-points) to 59 s (bands at 72 k-points) on 16 vCPUs (AMD EPYC), summing to 2.2 min.", "PBEsol+U DFPT permittivity and Born charges with their ground state (30 atoms, 36 k-points, further k-points of its own for the field's response, spin-polarised): 7.9 min on 16 vCPUs (AMD EPYC).", "phono3py and FourPhonon, phonon Boltzmann transport with three-phonon scattering and randomly sampled four-phonon processes, after a fit of force constants to given forces (15 atoms, 567 three-phonon q-points): 3.9 min on 16 vCPUs (AMD EPYC).", "Together these used 16 vCPU-hours."]}}